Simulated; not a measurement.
{"formula": "CaCN2", "space_group": "R-3m", "property": "surface energy and band edges", "of": {"face": "(0 1 -1 2)", "termination": "N, with CaC at 0.49 Å beneath it as cut"}, "method": {"name": "r²SCAN on a slab, with HSE06 for the band edges that are marked so", "program": "dft", "known_error": "In our tests on ten faces, ionisation energies were on average 0.4 eV off in HSE06 and 0.8 in r²SCAN, and up to 1.1 and 1.7 too low (MgO), and seven faces' affinities 0.3 and 0.4 eV off on average, and up to 0.9 and 1.2; the surface energy is untested."}, "notes": ["The cut breaks 10.1 Ca–N (2.46 Å) bonds per nm², for the two new faces together.", "The slab is bare and stoichiometric. A learned potential (PET-OMat) chose its cut and starting positions, from which r²SCAN relaxed it, with its middle held. A reconstruction may have been missed.", "The remaining notes are on the crystal's structure and ground state.", "The gap in r²SCAN is typically 20 to 30% too narrow, by our tests."], "structure": {"cell": {"a": 3.683, "c": 14.795}, "sites": [["Ca", "3a", 0, 0, 0], ["C", "3b", 0, 0, 0.5], ["N", "6c", 0, 0, 0.417]], "relaxed_in": "r²SCAN", "starting_structure": "a measured one from the Crystallography Open Database", "slab": {"atoms": 28, "thickness_A": 20.5, "surface_cell": {"a": 3.68, "b": 5.37, "gamma": 90.0}}}, "values": {"surface_energy_J_per_m2": 0.49, "ionisation_energy_eV": 4.93, "electron_affinity_eV": 0.94, "ionisation_energy_hse06_eV": 5.44, "electron_affinity_hse06_eV": 0.62, "gap_at_face_eV": 3.99, "tensile_surface_stress_averaged_over_directions_N_per_m": -0.3, "outer_atoms_move_out_from_slab_middle_A": {"N": -0.19}}, "ground_state": {"method": "r²SCAN", "program": "dft", "energy_above_hull_meV_per_atom": 0, "magnetic_order": "none"}, "run_times": {"this_property": ["The learned potential PET-OMat, first guess at the structure, which DFT may not use (4 atoms): 12 s on 4 vCPUs (AMD EPYC).", "The learned potential PET-OMat, screening and relaxations of candidate slabs, 3 runs (at most 128 atoms): from 57 s (1 face) to 4.2 min (14 faces) on 16 vCPUs (AMD EPYC), summing to 6.2 min.", "r²SCAN relaxation in a fixed cell, 6 runs (cell with vacuum): from 8 s (20 atoms, 15 k-points, 4 steps) to 15 s (36 atoms, 15 k-points, 6 steps) on 16 vCPUs (AMD EPYC), summing to 59 s.", "r²SCAN single point, 10 runs: from 7 s (4 atoms, 216 k-points) to 28 s (28 atoms, 24 k-points, cell with vacuum) on 4 vCPUs (AMD EPYC), summing to 2.7 min.", "r²SCAN single point, 2 runs (cell with vacuum): 13 s (40 atoms, 16 k-points) and 17 s (36 atoms, 24 k-points) on 16 vCPUs (AMD EPYC).", "r²SCAN single point with band energies, 3 runs (cell with vacuum): from 16 s (28 atoms, 24 k-points, bands at 33 k-points) to 27 s (40 atoms, 16 k-points, bands at 29 k-points) on 16 vCPUs (AMD EPYC), summing to 66 s.", "r²SCAN single point with band energies, 2 runs (4 atoms, bands at 1 k-point): 4 s (108 k-points) and 5 s (196 k-points) on 4 vCPUs (AMD EPYC).", "HSE06 single point with band energies (4 atoms, 108 k-points, bands at 3 k-points): 8 s on 16 vCPUs (AMD EPYC).", "HSE06 single point, 3 runs (cell with vacuum): from 63 s (20 atoms, 12 k-points) to 2.6 min (24 atoms, 8 k-points) on 16 vCPUs (AMD EPYC), summing to 5.2 min.", "Together these used 4.0 vCPU-hours.", "These runs were for 3 cuts of its faces together."]}}